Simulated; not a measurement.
{"formula": "CeSmHo2N4", "space_group": "P2/m", "property": "band gap", "method": {"name": "HSE06, without phonons or spin–orbit coupling", "program": "our DFT code", "known_error": "In our tests HSE06 closed several narrow gaps, of up to 0.3 eV, and an optical one of 0.75 eV. A zero can also be false where the real crystal has a lower symmetry."}, "notes": ["The calculation keeps the crystal's symmetry, so it could miss a gap that needs orbitals or charges to order, or atoms to pair.", "The remaining notes are on the crystal's structure and ground state.", "Sm and Ho are calculated as trivalent, with their 4f electrons held in the core, so those moments and levels are left out. Their PAW files are pslibrary's, regenerated with an added f projector that was set by agreement with VASP.", "r²SCAN leaves the 4f electron of trivalent Ce at the Fermi level, which can make an insulator a metal. A partly filled 4f shell has several states in r²SCAN, and a calculation can end in one that is up to 0.1 eV per atom above the lowest.", "r²SCAN can give a metal moments that are too large, or that the real one lacks, and can choose the wrong order."], "caution": "Some of these results are doubtful; see the notes after them.", "structure": {"cell": {"a": 6.073, "b": 3.503, "c": 6.066, "beta": 109.34}, "sites": [["Ce", "1a", 0, 0, 0], ["Sm", "1f", 0, 0.5, 0.5], ["Ho", "1e", 0.5, 0.5, 0], ["Ho", "1g", 0.5, 0, 0.5], ["N", "2m", 0.2573, 0, 0.7556], ["N", "2n", 0.2578, 0.5, 0.251]], "relaxed_in": "r²SCAN", "starting_structure": "a calculated one from the Alexandria database"}, "values": {"band_gap_eV": 0.0}, "ground_state": {"method": "r²SCAN", "program": "our DFT code", "energy_above_hull_meV_per_atom": 20, "band_gap_eV": 0.0, "magnetic_order_without_the_4f_moments_of_Sm_and_Ho": "antiferromagnetic", "kind_of_order_is_decided_in_this_method": false}, "notes_on_the_results": {"notes": ["HSE06 loses the moments that r²SCAN has, so its result is for a state without any.", "The remaining notes are on the crystal's structure and ground state.", "The magnetic order is undecided, since the lowest states are too close to rank with confidence."]}, "run_times": {"this_property": ["Our DFT code, HSE06 single point with band energies (16 atoms, 72 k-points, bands at 9 k-points, spin-polarised): 18 min on 16 vCPUs (Intel Xeon).", "Our DFT code, PBEsol+U single point, 2 runs (16 atoms, 8 k-points, spin-polarised): 27 s to 3.1 min each on 4 vCPUs.", "Our DFT code, PBEsol+U search for the lowest filling of the orbitals (16 atoms, 8 k-points, spin-polarised, light settings): 4.7 min on 4 vCPUs (Intel Xeon).", "Our DFT code, HSE06 single point with band energies, with its SCF unconverged, 2 runs (16 atoms, 72 k-points, bands at 9 k-points, spin-polarised): 4.5 to 4.7 min each on 16 vCPUs.", "Together these used 7.9 vCPU-hours."]}}